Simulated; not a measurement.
{"formula": "CaScMgIn", "space_group": "F-43m", "property": "orbital make-up of the electronic states", "method": {"name": "r²SCAN, with Löwdin's projections of the states", "program": "our DFT code", "known_error": "In our tests on 61 crystals, our DFT code and VASP agreed within 0.05 eV on a centre and 1 point on a share nine times in ten, but another choice of orbitals often changes a share by 10 to 60% of itself, and typically moves a centre by 0.1 eV, or by 0.3 for an early metal's d and 0.7 for a metal's p."}, "notes": ["Our DFT code projects the states on free atoms' orbitals, made orthogonal by Löwdin's method, and our own script averages over energy, so counts and shares are approximate.", "A shell's centre is the mean energy of the middle 80% of its filled states, over all its element's atoms, and its marks are the means around their 10% and 90% points. Its count includes its share of the bonds, so a formally empty shell has one too.", "Energies are from the Fermi level, and states are counted down to −17 eV. A shell may have gaps between its marks, so its centre is a mean and needn't be a level. Weight in a distant band can pull a mark far out, and the centre too.", "Densities of states are of both spins, and are converged to about 5%, except beside narrow peaks and in dips. Those at the Fermi level are averaged over about 0.1 eV, so beside a steep edge they take in its tail.", "The rest of the states lies in shells that aren't named, such as most elements' outer s, or in no orbital, as between the atoms. Most metals' empty p shells aren't projected on, so their neighbours' counts and shares take in part of that weight.", "The empty d shell of Ca is projected on for the shares, and not for the counts.", "The d shells of Ca and Sc are wide enough to take in part of the neighbours' states, so their weight in the filled states and at the Fermi level can be too high.", "These states are calculated without spin–orbit coupling, which would split In 5p."], "structure": {"cell": {"a": 7.397}, "sites": [["Ca", "4a", 0, 0, 0], ["Sc", "4b", 0.5, 0.5, 0.5], ["Mg", "4c", 0.25, 0.25, 0.25], ["In", "4d", 0.75, 0.75, 0.75]], "relaxed_in": "r²SCAN", "starting_structure": "a calculated one from the Alexandria database"}, "values": {"filled_shells": {"Sc 3d": {"electrons_per_atom": 1.9, "centre_eV": -1.29, "lower_mark_eV": -3.6, "upper_mark_eV": -0.3}, "In 5s": {"electrons_per_atom": 1.4, "centre_eV": -5.76, "lower_mark_eV": -6.7, "upper_mark_eV": -3.3}, "In 5p": {"electrons_per_atom": 3.4, "centre_eV": -1.91, "lower_mark_eV": -3.7, "upper_mark_eV": -0.8}}, "states_at_the_fermi_level_per_eV_per_atom": 0.52, "mean_states_per_eV_per_atom_in_ranges_from_the_fermi_level": {"−1.5 to 0 eV": 0.61, "−0.3 to 0 eV": 0.3, "0 to 0.3 eV": 0.85, "0 to 1.5 eV": 1.21}, "shares_at_the_fermi_level_percent": {"Sc 3d": 50, "Ca 3d": 28, "In 5p": 4, "the rest": 19}, "states_at_the_fermi_level_per_eV_per_atom_of_its_element": {"Ca 3d": 0.57, "Sc 3d": 1.03, "In 5s": 0.004, "In 5p": 0.073}}, "ground_state": {"method": "r²SCAN", "program": "our DFT code", "energy_above_hull_meV_per_atom": 73, "magnetic_order": "none"}, "notes_on_the_results": {"notes": ["Within 1.5 eV of the Fermi level the density of states, per eV and atom and averaged over about 0.1 eV, is highest (2.43) at +1.00 eV. It stays above half of that from +0.78 to +1.28 eV. Within 1.5 eV of the Fermi level it is lowest (0.26) at −0.20 eV."]}, "run_times": {"this_property": ["Our DFT code, r²SCAN single point with density of states, 2 runs (4 atoms, 8×8×8 k-mesh, 15×15×15 k-mesh for the density of states): 15 to 16 s each on 4 vCPUs (AMD EPYC).", "Of these, the runs added for the analysis of the shells (methods run: r²SCAN) used 60 vCPU-seconds.", "Of these, the runs added for the analysis of the Fermi level (methods run: r²SCAN) used 64 vCPU-seconds.", "A calculation may also rest on runs that weren't added for it."]}}